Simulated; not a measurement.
{"formula": "Na(H3PO4)(H2PO4)", "space_group": "P2_1/c", "property": "electric field gradients and quadrupole couplings", "method": {"name": "r²SCAN", "program": "dft", "known_error": "In our tests on 74 crystals, 83 quadrupole couplings of various elements lay typically 10% from the measured ones, and within 25% four times in five, though small ones can be far off."}, "notes": ["The gradients are for atoms at rest. Vzz is the tensor's principal value of largest size. A coupling is the size of eQVzz/h, for the isotope's tabulated quadrupole moment Q (Stone, IAEA, INDC(NDS)-0833, 2021). A site's number counts its element's sites in the structure's order.", "Our tests had no ²H. Where water or a CH₃, NH₃ or NH₄ group turns, a measured coupling is an average, and can be far smaller.", "The remaining notes are on the crystal's structure and ground state.", "The gap in r²SCAN is typically 20 to 30% too narrow, by our tests."], "caution": "Some of these results are doubtful; see the notes after them.", "structure": {"cell": {"a": 8.479, "b": 7.79, "c": 10.399, "beta": 90.66}, "sites": [["Na", "4e", 0.2209, 0.0878, 0.1635], ["H", "4e", 0.0411, 0.598, 0.8998], ["H", "4e", 0.1697, 0.7073, 0.1904], ["H", "4e", 0.1915, 0.0377, 0.8595], ["H", "4e", 0.4366, 0.1546, 0.5206], ["H", "4e", 0.4745, 0.6683, 0.6655], ["P", "4e", 0.0392, 0.2413, 0.43], ["P", "4e", 0.4143, 0.5068, 0.1921], ["O", "4e", 0.0034, 0.2138, 0.5758], ["O", "4e", 0.106, 0.0859, 0.3658], ["O", "4e", 0.1136, 0.696, 0.6422], ["O", "4e", 0.1505, 0.1014, 0.9403], ["O", "4e", 0.259, 0.5561, 0.2533], ["O", "4e", 0.3842, 0.1576, 0.6074], ["O", "4e", 0.463, 0.547, 0.7008], ["O", "4e", 0.4864, 0.65, 0.1145]], "relaxed_in": "r²SCAN", "starting_structure": "a measured one, of the deuterated compound, from the Crystallography Open Database"}, "values": {"sites": {"Na": {"Vzz_1e21_V_per_m2": -0.52, "asymmetry": 0.79, "Vzz_axis": "at 19° to its shortest bond (to O)", "isotope": "23Na", "quadrupole_coupling_size_MHz": 1.3, "highest_NQR_line_MHz": 0.715}, "H1": {"Vzz_1e21_V_per_m2": 2.4, "asymmetry": 0.14, "isotope": "2H", "quadrupole_coupling_size_MHz": 0.166, "highest_NQR_line_MHz": 0.13}, "H2": {"Vzz_1e21_V_per_m2": 2.18, "asymmetry": 0.13, "isotope": "2H", "quadrupole_coupling_size_MHz": 0.151, "highest_NQR_line_MHz": 0.118}, "H3": {"Vzz_1e21_V_per_m2": 1.74, "asymmetry": 0.09, "isotope": "2H", "quadrupole_coupling_size_MHz": 0.12, "highest_NQR_line_MHz": 0.093}, "H4": {"Vzz_1e21_V_per_m2": 2.43, "asymmetry": 0.16, "isotope": "2H", "quadrupole_coupling_size_MHz": 0.168, "highest_NQR_line_MHz": 0.133}, "H5": {"Vzz_1e21_V_per_m2": 2.19, "asymmetry": 0.12, "isotope": "2H", "quadrupole_coupling_size_MHz": 0.151, "highest_NQR_line_MHz": 0.118}, "P1": {"Vzz_1e21_V_per_m2": -2.9, "asymmetry": 0.13}, "P2": {"Vzz_1e21_V_per_m2": -2.94, "asymmetry": 0.94}, "O1": {"Vzz_1e21_V_per_m2": 11.6, "asymmetry": 0.85, "isotope": "17O", "quadrupole_coupling_size_MHz": 7.17, "highest_NQR_line_MHz": 1.94}, "O2": {"Vzz_1e21_V_per_m2": 8.01, "asymmetry": 0.52, "isotope": "17O", "quadrupole_coupling_size_MHz": 4.96, "highest_NQR_line_MHz": 1.42}, "O3": {"Vzz_1e21_V_per_m2": 11.2, "asymmetry": 0.82, "isotope": "17O", "quadrupole_coupling_size_MHz": 6.91, "highest_NQR_line_MHz": 1.88}, "O4": {"Vzz_1e21_V_per_m2": 11.3, "asymmetry": 0.68, "isotope": "17O", "quadrupole_coupling_size_MHz": 7.0, "highest_NQR_line_MHz": 1.95}, "O5": {"Vzz_1e21_V_per_m2": 8.45, "asymmetry": 0.64, "isotope": "17O", "quadrupole_coupling_size_MHz": 5.23, "highest_NQR_line_MHz": 1.47}, "O6": {"Vzz_1e21_V_per_m2": 11.5, "asymmetry": 0.91, "isotope": "17O", "quadrupole_coupling_size_MHz": 7.09, "highest_NQR_line_MHz": 1.9}, "O7": {"Vzz_1e21_V_per_m2": 11.3, "asymmetry": 0.85, "isotope": "17O", "quadrupole_coupling_size_MHz": 7.01, "highest_NQR_line_MHz": 1.9}, "O8": {"Vzz_1e21_V_per_m2": 8.72, "asymmetry": 0.49, "isotope": "17O", "quadrupole_coupling_size_MHz": 5.4, "highest_NQR_line_MHz": 1.55}}}, "ground_state": {"method": "r²SCAN", "program": "dft", "energy_above_hull_meV_per_atom": 0, "magnetic_order": "none"}, "notes_on_the_results": {"notes": ["Where the asymmetry is near 1, Vzz's sign and axis say little."]}, "run_times": {"this_property": ["r²SCAN single point with electric field gradients (64 atoms, 72 k-points): 18 s on 16 vCPUs (AMD EPYC)."]}}